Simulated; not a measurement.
{"material": "amorphous Sn₇₀W₁₉Zn₁₁ oxide", "family": "amorphous oxide semiconductors", "design": {"base": "Sn", "second": "W", "second_percent": 19, "third": "Zn", "third_percent": 11, "fourth": null, "fourth_percent": 0}, "nominal_atomic_percent": {"O": 67.53, "Sn": 22.73, "W": 6.17, "Zn": 3.57}, "method": "One cell of this glass, which learned potentials quenched from the melt and DFT then relaxed. One cell's values scatter about the glass's. Springs kept the hot anions from pairing. So fast a quench leaves more disorder than a real glass has, and the composition may really crystallise or unmix. VASP then calculated the cells in r²SCAN+rVV10 at one k-point, without spin. A cell counts as relaxed if no force is over 0.15 eV/Å. A learned potential proposes how the ions follow a strain or a field, and directions in which it slides are pinned. That can leave one cell's modulus a fifth too high. The moduli are Voigt's averages, an upper bound. Neighbours are counted within 1.32 times the cation's usual distance to its three nearest anions, and their means are over the cations. The mean bond length averages each kind of bond's median. The formation energy is from the elements' crystals and molecules, whose runs had their own cutoff and k-meshes, with no correction. The electrons' responses are plain r²SCAN's. ε∞ is from our DFT code, by perturbation theory on a 3×3×3 mesh, with the cells as VASP had relaxed them. The ions' part of κ is VASP's, with Born charges from a finite field at one k-point. The spectrum is VASP's, of independent electrons on a 3×3×3 mesh, with the empty bands raised by HSE06's shift. Tauc's line is fitted where α is 30,000 to 200,000 per cm, and no gap is given where it ends well below the cells' lowest transitions. The index is at 633 nm, from our DFT code's ε∞, with that spectrum's dispersion.", "check_against_measurements": {"summary": "Against measurements on dense films and bulk glasses of oxides and oxynitrides, this method's mean error, and its root-mean-square error in a change, were: density 1% low and 5% (45 cases); Young's modulus 18% low and 21% (29 cases); index 1% high and 3% (34 cases); dielectric constant κ 3% low and 37% (76 cases); Tauc gap 13% low and 23% (31 cases, and 1 with no value). Over amorphous materials of all sorts, they were 1% high and 2% for 50 bond lengths, and 1% high and 13% for 53 coordination numbers. No formation energy or thermal conductivity was compared. Those cases had ε∞ from VASP's finite field at one k-point, so the index and κ with our DFT code's ε∞ haven't been compared with measurements.", "properties": {"density": {"bar": "met", "least_change_taken_as_resolved": "12%"}, "Young's modulus": {"bar": "missed, with an error in a change of 21% (23% among films), against a bar of 11% and 64% for predicting no change", "least_change_taken_as_resolved": "26%"}, "refractive index": {"bar": "missed, with an error in a change of 4.1% among films, against a bar of 3.5% and 19% for predicting no change", "least_change_taken_as_resolved": "7%"}, "dielectric constant κ": {"bar": "missed, with an error in a change of 37% (45% among films), against a bar of 15% and 90% for predicting no change", "least_change_taken_as_resolved": "57%"}, "mean bond length": {"bar": "missed, with an error in a change of 2.7% among films, against a bar of 2% and 22% for predicting no change", "least_change_taken_as_resolved": "4%"}, "mean coordination number": {"bar": "missed, with an error in a change of 13% (15% among films), against a bar of 10% and 69% for predicting no change", "least_change_taken_as_resolved": "17%"}}}, "atoms_in_the_cell": {"O": 66, "Sn": 22, "W": 6, "Zn": 4}, "density_g_per_cm3": 6.756, "youngs_modulus_gpa": 123.01, "mean_coordination": 5.812, "mean_bond_length_angstrom": 2.035, "formation_energy_ev_per_atom": -1.835, "static_dielectric_constant": 16.114, "refractive_index": 2.154, "tauc_gap_ev": 3.12, "bulk_modulus_gpa": 105.939, "shear_modulus_gpa": 47.077, "electronic_dielectric_constant": 4.413, "hse06_gap_between_levels_at_gamma_ev": 2.75, "failures": [], "structure_from_the_learned_potential": {"cubic_cell_side_angstrom": 10.741, "positions_angstrom": {"O": [[8.378, 4.692, 2.38], [8.648, 8.584, 10.643], [5.43, 10.161, 5.844], [2.285, 6.413, 6.603], [3.72, 3.367, 2.817], [4.85, 8.868, 2.076], [1.719, 1.071, 10.039], [10.455, 6.467, 6.372], [0.5, 7.701, 0.708], [5.13, 1.351, 10.403], [2.822, 5.251, 4.134], [2.896, 9.377, 0.223], [1.689, 1.009, 4.913], [6.016, 5.3, 3.401], [8.983, 7.033, 4.003], [5.223, 10.43, 8.422], [7.725, 0.388, 4.434], [6.81, 6.703, 0.678], [4.26, 7.852, 7.868], [2.992, 0.624, 7.486], [5.38, 0.863, 3.604], [0.661, 2.035, 7.718], [1.426, 8.376, 9.328], [0.39, 5.621, 2.998], [4.776, 4.974, 6.314], [2.28, 5.99, 9.422], [5.46, 5.608, 8.638], [9.427, 4.321, 5.253], [7.341, 5.952, 6.033], [2.466, 6.279, 1.4], [4.924, 4.484, 0.404], [7.303, 8.206, 8.082], [6.588, 3.337, 5.246], [7.185, 0.917, 7.116], [6.788, 10.548, 1.445], [0.799, 1.355, 1.928], [0.908, 7.779, 4.197], [5.786, 2.835, 8.182], [8.397, 3.281, 7.461], [10.056, 10.065, 8.666], [9.534, 5.897, 0.157], [7.744, 3.87, 10.499], [1.086, 3.844, 5.924], [4.171, 2.437, 5.538], [8.901, 8.929, 6.247], [6.097, 9.063, 10.43], [6.256, 2.783, 1.895], [0.593, 3.34, 3.245], [9.108, 1.925, 2.666], [10.393, 3.384, 10.695], [1.821, 9.809, 2.614], [3.495, 0.859, 1.441], [4.23, 7.275, 10.499], [10.001, 7.385, 8.653], [6.785, 8.541, 3.667], [10.376, 10.26, 4.186], [9.032, 8.902, 2.331], [9.858, 1.759, 5.715], [0.156, 10.095, 0.377], [10.565, 4.268, 8.406], [1.608, 9.333, 6.762], [2.37, 3.484, 0.543], [8.109, 5.549, 8.449], [7.707, 0.695, 9.56], [2.808, 3.591, 8.155], [3.426, 9.043, 4.919]], "Sn": [[1.506, 9.635, 4.703], [6.078, 1.344, 5.5], [4.738, 10.213, 0.577], [10.47, 7.437, 2.561], [4.621, 4.189, 4.46], [6.61, 4.804, 1.347], [8.579, 9.239, 4.336], [7.133, 8.513, 1.471], [7.256, 1.264, 2.642], [10.731, 1.514, 3.847], [3.544, 5.542, 7.844], [1.094, 5.818, 5.062], [5.063, 9.586, 3.898], [3.809, 9.581, 6.985], [2.056, 4.491, 2.362], [2.403, 2.262, 6.484], [5.821, 7.518, 9.216], [6.586, 4.446, 7.254], [7.94, 5.321, 4.217], [1.326, 3.021, 9.541], [4.308, 2.712, 0.993], [8.69, 7.079, 7.104]], "W": [[2.475, 7.331, 10.668], [1.657, 0.078, 1.089], [9.177, 4.665, 9.773], [6.211, 1.146, 8.802], [10.235, 8.724, 9.924], [10.008, 3.284, 6.64]], "Zn": [[8.211, 10.055, 7.736], [1.16, 0.093, 8.266], [1.015, 7.567, 7.515], [9.89, 3.549, 1.873]]}}, "structure_relaxed_by_dft": {"cubic_cell_side_angstrom": 10.734, "positions_angstrom": {"O": [[8.367, 4.688, 2.389], [8.633, 8.614, 10.623], [5.421, 10.149, 5.843], [2.284, 6.418, 6.577], [3.736, 3.357, 2.819], [4.827, 8.878, 2.07], [1.728, 1.106, 10.046], [10.44, 6.447, 6.359], [0.494, 7.695, 0.675], [5.105, 1.346, 10.386], [2.827, 5.259, 4.125], [2.887, 9.387, 0.217], [1.703, 0.99, 4.923], [6.002, 5.302, 3.401], [8.955, 7.0, 3.97], [5.229, 10.401, 8.41], [7.723, 0.357, 4.431], [6.795, 6.709, 0.665], [4.266, 7.836, 7.858], [2.993, 0.612, 7.5], [5.374, 0.856, 3.599], [0.657, 2.039, 7.731], [1.439, 8.422, 9.291], [0.362, 5.565, 2.957], [4.781, 4.97, 6.311], [2.25, 6.008, 9.402], [5.446, 5.596, 8.648], [9.457, 4.303, 5.222], [7.345, 5.935, 6.047], [2.449, 6.292, 1.396], [4.922, 4.491, 0.405], [7.304, 8.195, 8.087], [6.591, 3.328, 5.184], [7.19, 0.918, 7.108], [6.798, 10.554, 1.449], [0.714, 1.312, 1.932], [0.896, 7.746, 4.151], [5.778, 2.827, 8.175], [8.369, 3.3, 7.414], [10.031, 10.061, 8.619], [9.483, 5.927, 0.224], [7.738, 3.867, 10.501], [1.095, 3.831, 5.931], [4.178, 2.429, 5.546], [8.886, 8.886, 6.225], [6.081, 9.072, 10.423], [6.26, 2.774, 1.88], [0.693, 3.292, 3.26], [9.092, 1.988, 2.751], [10.411, 3.442, 10.733], [1.835, 9.812, 2.602], [3.482, 0.878, 1.462], [4.222, 7.273, 10.48], [10.007, 7.348, 8.675], [6.781, 8.535, 3.644], [10.367, 10.246, 4.198], [9.042, 8.887, 2.31], [9.85, 1.741, 5.745], [0.174, 10.09, 0.338], [10.542, 4.265, 8.418], [1.602, 9.316, 6.729], [2.381, 3.496, 0.541], [8.098, 5.547, 8.474], [7.702, 0.72, 9.58], [2.81, 3.601, 8.154], [3.426, 9.017, 4.905]], "Sn": [[1.506, 9.604, 4.671], [6.078, 1.338, 5.487], [4.731, 10.222, 0.587], [10.44, 7.383, 2.52], [4.623, 4.182, 4.461], [6.604, 4.811, 1.359], [8.587, 9.203, 4.314], [7.136, 8.524, 1.45], [7.266, 1.272, 2.653], [10.726, 1.509, 3.883], [3.536, 5.562, 7.833], [1.086, 5.795, 5.051], [5.063, 9.57, 3.897], [3.795, 9.561, 6.974], [2.082, 4.495, 2.353], [2.409, 2.248, 6.487], [5.825, 7.507, 9.224], [6.576, 4.456, 7.279], [7.923, 5.278, 4.233], [1.332, 3.049, 9.539], [4.318, 2.715, 0.991], [8.692, 7.06, 7.123]], "W": [[2.466, 7.355, 10.657], [1.663, 0.111, 1.081], [9.172, 4.688, 9.812], [6.208, 1.137, 8.798], [10.228, 8.742, 9.905], [10.012, 3.285, 6.651]], "Zn": [[8.201, 10.036, 7.682], [1.15, 0.08, 8.258], [1.006, 7.556, 7.509], [9.931, 3.59, 1.939]]}}, "run_times": ["r²SCAN response to a field in our DFT code, 4 runs (96 to 101 atoms): 28 to 36 s each on one H100."]}